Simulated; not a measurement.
{"formula": "BaPtS2", "space_group": "Cmcm", "property": "spin–orbit splittings at the band edges", "method": {"name": "r²SCAN with spin–orbit coupling", "program": "dft", "known_error": "In our tests on 11 semiconductors with no atom heavier than tellurium, r²SCAN's split-off energies were typically 5% under the measured ones (in Carrier and Wei, arXiv:cond-mat/0403409), while its gaps are usually too narrow, and its spin splittings have had only one test against measurement (Sakano et al., arXiv:1205.3005)."}, "notes": ["The bands, and so the gap, were made self-consistent with spin–orbit coupling, with no atom moved.", "The crystal has an inversion, which with time reversal keeps every level twofold, so no band's spins are split.", "Coordinates of k are in the reciprocal axes of the conventional cell."], "caution": "The crystal's structure or ground state is in some doubt; see the notes after the results.", "values": {"r²SCAN_gap_without_the_coupling_eV": 0.18, "r²SCAN_gap_with_the_coupling_eV": 0.21, "valence_top_at": "near k = (0, 0.33, 0)", "conduction_bottom_at": "Γ", "valence_spin_splitting_meV": 0, "valence_spin_splitting_coefficient_α_eV_Å": 0, "conduction_spin_splitting_meV": 0, "conduction_spin_splitting_coefficient_α_eV_Å": 0}, "structure": {"cell": {"a": 6.713, "b": 10.636, "c": 5.701}, "sites": [["Ba", "4c", 0, 0.3483, 0.25], ["Pt", "4a", 0, 0, 0], ["S", "8g", 0.238, 0.095, 0.25]], "relaxed_in": "r²SCAN+rVV10", "starting_structure": "a calculated one from the Alexandria database"}, "ground_state": {"method": "r²SCAN+rVV10", "program": "dft", "energy_above_hull_meV_per_atom": 77, "magnetic_order": "none"}, "notes_on_the_results": {"notes": ["Without the coupling, neither edge is a threefold level that lies clear of the other bands, so no split-off energy is given.", "The remaining notes are on the crystal's structure and ground state.", "In r²SCAN+rVV10, a gap as narrow as this crystal's is often half the real one, or less."]}, "run_times": {"this_property": ["r²SCAN single point, 2 runs (8 atoms): 6 s (48 k-points) and 10 s (192 k-points) on 4 vCPUs (AMD EPYC).", "r²SCAN single point with band energies, 2 runs (8 atoms, 120 k-points): 8 s (bands at 5 k-points) and 20 s (bands at 108 k-points) on 4 vCPUs (AMD EPYC).", "r²SCAN+SOC single point with band energies (8 atoms, 72 k-points, with a search for the band edges over many further k-points): 9 s on 16 vCPUs (AMD EPYC).", "Together these used 5.3 vCPU-minutes."]}}